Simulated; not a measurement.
{"formula": "ZnSnN2", "space_group": "I-42d", "property": "surface energy and band edges", "of": {"face": "(1 0 1)", "termination": "half a plane of N, with Zn at 0.53 Å, N at 1.05 Å and Sn at 1.60 Å beneath it as cut"}, "method": {"name": "r²SCAN on a slab, with HSE06 for the band edges that are marked so", "program": "dft", "known_error": "In our tests on ten faces, ionisation energies were on average 0.4 eV off in HSE06 and 0.8 in r²SCAN, and up to 1.1 and 1.7 too low (MgO), and seven faces' affinities 0.3 and 0.4 eV off on average, and up to 0.9 and 1.2; the surface energy is untested."}, "notes": ["The band edges given are the crystal's own.", "The surface stress is rough: in our test on one face of a metal, it went from 0.8 to 1.9 N/m with the mesh and the thickness.", "The cut leaves half of one plane on each side, and a face that ends in a whole plane can have very different values.", "The cut breaks 11.8 Zn–N (2.05 Å) and 3.9 Sn–N (2.07 Å) bonds per nm², for the two new faces together.", "The slab is bare and stoichiometric. A learned potential (PET-OMat) chose its cut and starting positions, from which r²SCAN relaxed it, with its middle held. A reconstruction may have been missed.", "The values leave out spin–orbit coupling."], "caution": "Some of these results are doubtful; see the notes after them.", "values": {"surface_energy_J_per_m2": 2.22, "ionisation_energy_eV": 6.09, "electron_affinity_eV": 5.7, "ionisation_energy_hse06_eV": 6.35, "electron_affinity_hse06_eV": 5.17, "work_function_eV": 5.79, "gap_at_face_eV": 0.0, "tensile_surface_stress_averaged_over_directions_N_per_m": 0.4, "outer_atoms_move_out_from_slab_middle_A": {"N": -0.06}}, "measured": ["Measured on ZnSnN2 (Pna21): work function 4.04 eV (film, (001) face, UPS)."], "structure": {"cell": {"a": 4.745, "c": 9.575}, "sites": [["Zn", "4a", 0, 0, 0], ["Sn", "4b", 0, 0, 0.5], ["N", "8d", 0.2468, 0.25, 0.125]], "relaxed_in": "r²SCAN", "starting_structure": "a calculated one from the Open Quantum Materials Database", "slab": {"atoms": 80, "thickness_A": 21.3, "surface_cell": {"a": 4.75, "b": 10.69, "gamma": 90.0}}}, "ground_state": {"method": "r²SCAN", "program": "dft", "energy_above_hull_meV_per_atom": 8, "magnetic_order": "none"}, "notes_on_the_results": {"notes": ["The face has states of its own at the Fermi level. Moments or a larger reconstruction could open a gap and lower the energy.", "HSE06 was run on a mesh that is coarse for a slab with no gap, so its band edges are less sure.", "Another cut of this face gives 2.11 J/m², as the mean of its two sides.", "Another cut of this face, which the learned potential puts about as low or lower, wasn't calculated to the end or failed a check.", "The remaining notes are on the crystal's structure and ground state.", "The crystal lies 8 meV per atom above another structure of this formula, one from the Materials Project in space group Pna2_1.", "In r²SCAN, a gap as narrow as this crystal's is often half the real one, or less."]}, "run_times": {"this_property": ["The learned potential PET-OMat, first guess at the structure, which DFT may not use (8 atoms): 6 s on 4 vCPUs (AMD EPYC).", "The learned potential PET-OMat, screening and relaxations of candidate slabs, 4 runs (at most 128 atoms): from 34 s (1 face) to 6.4 min (13 faces) on 16 vCPUs, summing to 9.2 min.", "r²SCAN relaxation in a fixed cell, 11 runs (cell with vacuum): from 19 s (24 atoms, 25 k-points, 5 steps) to 4.0 min (80 atoms, 35 k-points, 5 steps) on 16 vCPUs (AMD EPYC), summing to 15 min.", "r²SCAN single point, 20 runs: from 25 s (48 atoms, 12 k-points, cell with vacuum) to 6.2 min (80 atoms, 70 k-points, cell with vacuum) on 16 vCPUs (AMD EPYC), summing to 37 min.", "r²SCAN single point, 10 runs: from 13 s (8 atoms, 288 k-points) to 1.8 min (8 atoms, 2,160 k-points) on 4 vCPUs (AMD EPYC), summing to 7.5 min.", "r²SCAN single point with band energies, 2 runs (cell with vacuum): 3.1 min (48 atoms, 25 k-points, bands at 38 k-points) and 4.9 min (80 atoms, 72 k-points, bands at 18 k-points) on 16 vCPUs.", "r²SCAN single point with band energies, 2 runs (8 atoms, bands at 1 k-point): 7 s (147 k-points) and 7 s (6×6×6 k-mesh) on 4 vCPUs (AMD EPYC).", "HSE06 single point (8 atoms, 147 k-points): 16 s on 16 vCPUs (AMD EPYC).", "HSE06 single point, 4 runs (cell with vacuum): from 4.3 min (32 atoms, 9 k-points) to 70 min (48 atoms, 10 k-points) on 16 vCPUs (AMD EPYC), summing to 2.3 h.", "Together these used 56 vCPU-hours.", "These runs were for 6 cuts of its faces together."]}}